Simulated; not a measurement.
{"formula": "CoSn3", "space_group": "I4_1/acd", "property": "phonon spectrum", "method": {"name": "harmonic phonons by finite displacements in r²SCAN", "program": "Our DFT code for the forces and phonopy 4.13 for the interpolation, with our own scripts for the force constants and sums", "known_error": "In our tests of r²SCAN, 11 of 136 crystals with a measured structure had an imaginary mode, and in 7 crystals whose lowest mode was at 20i to 73i cm⁻¹, VASP's lay within 9 cm⁻¹ of it."}, "notes": ["The force constants are from frozen waves at 4 distinct wavevectors, on a superlattice that is at least 12 Å across. The softest waves were calculated again with more k-points.", "The electrons are smeared by 0.15 eV, which weakens any anomaly that comes from the Fermi surface.", "The zone's boundary is listed only where a wave doubles the cell.", "r²SCAN can invent an imaginary mode in a magnetic metal: in our test it gave a stable ferromagnet (hcp Co) a large one, in two programs.", "The k-points can move a metal's low modes far: in our tests a denser mesh raised one by half in one metal, and made a large imaginary one real in another.", "The spectrum is that of this magnetic state, and weak moments that the real metal lacks could hide an instability.", "The dispersion's lines are in the reciprocal axes of the conventional cell, and run from Γ up to the wave that doubles the primitive cell. A point with * is interpolated, which is least sure for the lowest branches, and can make a real mode imaginary. Only the lowest and the highest modes are listed, and … stands for the rest.", "A negative frequency is an imaginary one.", "Wavevectors q are in the reciprocal axes of the conventional cell.", "The values leave out spin–orbit coupling.", "The remaining notes are on the crystal's structure and ground state.", "r²SCAN puts the magnetic metals Cr, Fe and Co too low in energy beside many of their compounds, so one that has been made can seem unstable, most of all where that element is among its competing phases. r²SCAN puts grey tin, the reference for Sn, about 0.1 eV per atom too far below white tin, the metal (against the real difference in Mehl et al., arXiv:2010.07168). So a metal's formation energy can be about 0.1 eV too high for each Sn atom, as our fit to measured intermetallics also finds, with a wide scatter. That changes its energy above the hull only where elemental Sn is a competing phase.", "r²SCAN can give a metal moments that are too large, or that the real one lacks, and can choose the wrong order."], "caution": "Some of these results are doubtful; see the notes after them.", "values": {"has_imaginary_modes": null, "highest_frequency_cm-1": 207, "optical_frequencies_at_gamma_cm-1": [13, 17, 23, 31, 31, 35, 40, 40, 43, 43, 59, 59, 60, 60, 70, 71, 76, 79, 79, 82, 82, 83, 84, 85, 85, 88, 88, 91, 97, 97, 100, 103, 103, 103, 103, 104, 104, 105, 108, 110, 111, 111, 119, 120, 122, 122, 125, 125, 126, 126, 126, 127, 127, 131, 136, 137, 138, 142, 142, 142, 142, 143, 145, 149, 155, 156, 159, 165, 166, 166, 166, 167, 169, 169, 181, 181, 182, 185, 185, 186, 186, 186, 186, 194, 194, 195, 195, 196, 196, 200, 202, 206, 207], "frequencies_at_zone_boundary_cm-1": {"q = (0, 0, 1)": [-9, -9, 20, 20, 20, 20, 21, 21, 42, 42, 43, 43, 48, 48, 57, 57, 66, 66, 69, 69, 70, 70, 83, 83, 85, 85, 87, 87, 92, 92, 94, 94, 99, 99, 102, 102, 104, 104, 109, 109, 109, 109, 110, 110, 115, 115, 117, 117, 120, 120, 124, 124, 126, 126, 128, 128, 130, 130, 141, 141, 142, 142, 142, 142, 145, 145, 149, 149, 160, 160, 166, 166, 166, 166, 168, 168, 172, 172, 181, 181, 185, 185, 185, 185, 186, 186, 194, 194, 194, 194, 196, 196, 201, 201, 206, 206], "q = (1/2, 0, 1/2)": [37, 37, 39, 39, 40, 40, 44, 44, 53, 53, 66, 66, 69, 69, 73, 73, 76, 76, 81, 81, 84, 84, 89, 89, 90, 90, 93, 93, 97, 97, 99, 99, 100, 100, 103, 103, 108, 108, 109, 109, 110, 110, 111, 111, 113, 113, 114, 114, 118, 118, 119, 119, 123, 123, 124, 124, 128, 128, 136, 136, 140, 140, 143, 143, 144, 144, 145, 145, 160, 160, 170, 170, 171, 171, 173, 173, 175, 175, 176, 176, 182, 182, 183, 183, 187, 187, 188, 188, 201, 201, 201, 201, 205, 205, 206, 206], "q = (1/2, 1/2, 0)": [59, 59, 59, 59, 66, 66, 66, 66, 68, 68, 69, 69, 72, 72, 72, 72, 76, 76, 77, 77, 87, 87, 88, 88, 89, 89, 89, 89, 91, 91, 92, 92, 93, 93, 96, 96, 99, 99, 103, 103, 111, 111, 114, 114, 119, 119, 119, 119, 123, 123, 124, 124, 128, 128, 130, 130, 134, 134, 134, 134, 143, 143, 145, 145, 146, 146, 148, 148, 163, 163, 164, 164, 168, 168, 169, 169, 170, 170, 171, 171, 188, 188, 188, 188, 195, 195, 195, 195, 200, 200, 201, 201, 205, 205, 206, 206]}, "dispersion_cm-1": {"(ζ, 0, 0)": {"ζ = 0": [0, 0, 0, 13, 17, 23, 31, 31, 35, 40, 40, 43, 43, 59, 59, 60, 60, 70, 71, 76, 79, 79, 82, 82, "…", 196, 200, 202, 206, 207], "ζ = 1/2*": [37, 38, 39, 40, 40, 41, 43, 46, 49, 58, 62, 69, 69, 70, 72, "…", 201, 202, 205, 205, 205, 207], "ζ = 1": [-9, -9, 20, 20, 20, 20, 21, 21, 42, 42, 43, 43, 48, 48, 57, 57, 66, 66, 69, 69, 70, 70, 83, 83, 85, 85, 87, 87, 92, 92, "…", 194, 194, 194, 194, 196, 196, 201, 201, 206, 206]}, "(ζ, ζ, 0)": {"ζ = 0": [0, 0, 0, 13, 17, 23, 31, 31, 35, 40, 40, 43, 43, 59, 59, 60, 60, 70, 71, 76, 79, 79, 82, 82, "…", 196, 200, 202, 206, 207], "ζ = 1/4*": [37, 41, 42, 43, 49, 51, 53, 55, 56, 56, 60, 60, 63, 65, 66, "…", 199, 204, 204, 206, 207], "ζ = 1/2": [59, 59, 59, 59, 66, 66, 66, 66, 68, 68, 69, 69, 72, 72, 72, 72, 76, 76, 77, 77, 87, 87, 88, 88, 89, 89, 89, 89, 91, 91, "…", 195, 195, 200, 200, 201, 201, 205, 205, 206, 206]}, "(0, 0, ζ)": {"ζ = 0": [0, 0, 0, 13, 17, 23, 31, 31, 35, 40, 40, 43, 43, 59, 59, 60, 60, 70, 71, 76, 79, 79, 82, 82, "…", 196, 200, 202, 206, 207], "ζ = 1/2*": [6, 7, 11, 11, 16, 22, 28, 28, 37, 41, 41, 43, 43, 58, 58, 63, 63, 65, 70, 70, 73, 73, "…", 196, 201, 202, 206, 207], "ζ = 1": [-9, -9, 20, 20, 20, 20, 21, 21, 42, 42, 43, 43, 48, 48, 57, 57, 66, 66, 69, 69, 70, 70, 83, 83, 85, 85, 87, 87, 92, 92, "…", 194, 194, 194, 194, 196, 196, 201, 201, 206, 206]}}, "density_of_states": {"bin_width_cm-1": 20, "percent_of_modes": [0, 3, 7, 11, 15, 16, 12, 8, 11, 11, 6], "percent_imaginary": "<0.1"}, "mean_frequency_cm-1": null, "zero_point_energy_meV_per_atom": null, "vibrational_entropy_J_per_K_mol_atoms": null, "isochoric_heat_capacity_J_per_K_mol_atoms": null}, "structure": {"origin_choice": 2, "cell": {"a": 6.268, "c": 34.27}, "sites": [["Co", "16d", 0, 0.25, 0.3355], ["Sn", "16f", 0.162, 0.412, 0.125], ["Sn", "32g", 0.199, 0.0522, 0.0424]], "relaxed_in": "r²SCAN", "starting_structure": "a calculated one from the Materials Project"}, "ground_state": {"method": "r²SCAN", "program": "our DFT code", "energy_above_hull_meV_per_atom": 91, "magnetic_order": "antiferromagnetic"}, "notes_on_the_results": {"notes": ["It isn't settled whether any mode is imaginary. The lowest calculated mode is 9i cm⁻¹ at the zone-boundary point q = (0, 0, 1). That mode's stiffness is within the calculation's noise of zero. It has 100% of its kinetic energy on Sn, and moves the atoms mostly perpendicular to c. Sn moves furthest.", "The sums over the modes don't count as values, since they need every mode to be real, which is in doubt. With every imaginary mode taken as a real one of the same size, the sums over the zone give a mean frequency of 123 cm⁻¹, a zero-point energy of 22.8 meV per atom, and at 298 K an entropy of 40.8 and a heat capacity of 24.1 J/(K·mol of atoms).", "The forces are those of its calculated antiferromagnetic order at 0 K."]}, "run_times": {"this_property": ["Our DFT code, r²SCAN single point, 60 runs (spin-polarised): from 97 s (32 atoms, 72 k-points) to 11 min (64 atoms, 36 k-points) on 16 vCPUs, summing to 6.6 h.", "Our DFT code, r²SCAN single point, 7 runs (64 atoms, 100 k-points, spin-polarised): 8.7 to 12 min each on 32 vCPUs (AMD EPYC), summing to 68 min.", "phonopy, phonon spectrum and thermal properties from given force constants (32 atoms): 4 s on 4 vCPUs (AMD EPYC).", "phonopy, phonon density of states from given force constants (32 atoms): 3 s on 4 vCPUs (AMD EPYC).", "phonopy, phonon dispersion from given force constants (32 atoms): 3 s on 4 vCPUs (AMD EPYC).", "Together these used 141 vCPU-hours."]}}